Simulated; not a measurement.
{"formula": "WPd7Pt4", "space_group": "P-1", "property": "Bader charges", "method": {"name": "r²SCAN, with Bader's analysis of the density", "program": "our DFT code", "known_error": "In our tests on over 100 crystals, our DFT code's and VASP's mean charges of an element differed by 0.01 e in the median, and by about 0.3 e at most, in perchlorates, where our DFT code's match a calculation with all the electrons."}, "notes": ["Sites are numbered by element in the order of the structure's list, and are given only where an element's atoms differ by 0.05 e or more.", "A Bader charge is not an oxidation state: in a salt it's usually smaller, and in an alloy it also counts how the atoms share the space.", "Our own script averages the atoms' charges, and gives any maximum of the density on a bond between two like atoms of a non-metal or metalloid to those atoms.", "Electrons between the atoms, as in an electride, count as an atom's unless the density has a maximum there.", "The values leave out spin–orbit coupling."], "values": {"mean_charges_e": {"W": 1.33, "Pd": -0.03, "Pt": -0.28}, "charges_of_unlike_sites_e": {"Pd1": -0.13, "Pd2": -0.02, "Pd3": 0.06, "Pd4": -0.1}, "mean_basin_volumes_Å3": {"W": 13.2, "Pd": 14.4, "Pt": 16.5}}, "structure": {"cell": {"a": 4.769, "b": 5.583, "c": 7.305, "alpha": 101.19, "beta": 108.7, "gamma": 90.21}, "sites": [["W", "1a", 0, 0, 0], ["Pd", "1c", 0, 0.5, 0], ["Pd", "2i", -0.0001, 0.1689, 0.6716], ["Pd", "2i", 0.4926, 0.4176, 0.6642], ["Pd", "2i", 0.4971, 0.2458, 0.9998], ["Pt", "2i", 0.0035, 0.6777, 0.6777], ["Pt", "2i", 0.4888, 0.0803, 0.3268]], "relaxed_in": "r²SCAN", "starting_structure": "a calculated one from the Alexandria database"}, "ground_state": {"method": "r²SCAN", "program": "our DFT code", "energy_above_hull_meV_per_atom": 32, "magnetic_order": "none"}, "run_times": {"this_property": ["Our DFT code, r²SCAN single point with Bader charges (12 atoms, 540 k-points): 43 s on 16 vCPUs (AMD EPYC)."]}}